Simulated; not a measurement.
{"formula": "(NH4)2S5", "space_group": "P2_1/c", "property": "effective masses", "method": {"name": "r²SCAN+rVV10 without spin–orbit coupling or phonons, as the bare bands' conductivity masses, averaged over each edge's carriers at 300 K", "program": "The DFT code and BoltzTraP2 26.3.1", "known_error": "We have no test on crystals of molecules, whose masses depend strongly on the functional, and whose real carriers often hop as small polarons."}, "notes": ["A carrier's mass is the harmonic mean over directions.", "The distance to the next band is the least at one k-point, among the states within 0.1 eV of the edge.", "Coordinates of k are in the reciprocal axes of the conventional cell.", "The remaining notes are on the crystal's structure and ground state.", "In a crystal of molecules, the gap in r²SCAN+rVV10 was typically 35 to 45% narrower than by G₀W₀ in our tests."], "structure": {"cell": {"a": 5.317, "b": 16.006, "c": 9.31, "beta": 105.01}, "sites": [["N", "4e", 0.1462, 0.026, 0.2162], ["N", "4e", 0.2444, 0.1664, 0.5914], ["H", "4e", 0.022, 0.045, 0.2788], ["H", "4e", 0.0812, 0.5315, 0.6712], ["H", "4e", 0.0864, 0.1289, 0.5376], ["H", "4e", 0.1396, 0.0686, 0.131], ["H", "4e", 0.2259, 0.2252, 0.5429], ["H", "4e", 0.2397, 0.1706, 0.7021], ["H", "4e", 0.3351, 0.023, 0.2834], ["H", "4e", 0.4144, 0.1394, 0.5825], ["S", "4e", 0.1755, 0.1459, 0.9291], ["S", "4e", 0.2451, 0.6977, 0.3526], ["S", "4e", 0.2736, 0.5683, 0.073], ["S", "4e", 0.3898, 0.6825, 0.1702], ["S", "4e", 0.4377, 0.6113, 0.5098]], "relaxed_in": "r²SCAN+rVV10", "starting_structure": "a measured one from the Crystallography Open Database"}, "values": {"electron_mass_mₑ": 1.6, "electron_masses_by_direction_mₑ": {"at 14° from the normal to the ab plane": 1.2, "at 14° from a": 1.9, "along b": 2.0}, "electron_density_of_states_mass_mₑ": 2.1, "effective_density_of_conduction_states_at_300_K_per_cm3": 7.8e+19, "conduction_bottom_at": "near k = (0.49, 0, −0.29)", "distance_to_the_next_conduction_band_eV": 0.0, "hole_mass_mₑ": 2.7, "hole_masses_by_direction_mₑ": {"at 10° from a": 1.1, "along b": 7.3, "at 10° from the normal to the ab plane": 12}, "hole_density_of_states_mass_mₑ": 3.8, "effective_density_of_valence_states_at_300_K_per_cm3": 1.9e+20, "valence_top_at": "zone-boundary point k = (0.5, 0, 0)", "distance_to_the_next_valence_band_eV": 0.0}, "ground_state": {"method": "r²SCAN+rVV10", "program": "dft", "energy_above_hull_meV_per_atom": 0, "magnetic_order": "none"}, "run_times": {"this_property": ["r²SCAN+rVV10 single point with band energies, 7 runs (60 atoms, 12 k-points): from 8 s (bands at 1 k-point) to 61 s (bands at 320 k-points) on 16 vCPUs (AMD EPYC), summing to 4.2 min.", "BoltzTraP2, band interpolation and Boltzmann transport (60 atoms, 14 bands, 537 irreducible k-points): 18 s on 4 vCPUs (AMD EPYC).", "Together these used 69 vCPU-minutes."]}}